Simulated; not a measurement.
{"formula": "Rb3Ta2AsS11", "space_group": "Cc", "property": "the paramagnet's gap, local moments and mass enhancement, from its d electrons' repulsion", "method": {"name": "DFT+DMFT, starting from the crystal as relaxed in r²SCAN+rVV10", "program": "w2dynamics 1.1.5; Quantum ESPRESSO 7.5; TRIQS 4.0.2", "settings": {"double_counting": "fixed", "bands": "pbesol", "kelvin": 600, "anion_u": true}, "run_in": "PBEsol+DMFT at 600 K with a fixed double counting", "by_quantity": ["band gap: PBEsol+DMFT at 600 K with a fixed double counting, paramagnetic"], "in_general": "Dynamical mean-field theory solves open d shells' density–density repulsion by quantum Monte Carlo, without magnetic order, spin–orbit coupling or correlations between atoms. It starts from DFT, with a fixed U lowering anions' p levels. U is from linear response (±0.5 eV), and J 70% of the atom's. Gaps are mostly within 1 eV of measurement (Fe₂O₃'s is nearly doubled), γ within about threefold. Some Mott insulators stay metallic. This calculation starts from PBEsol's bands. In our tests its gaps on r²SCAN's and PBEsol's bands differed by up to about 0.8 eV, either way. On r²SCAN's its γ was lower in 9 of 10 metals, typically by 15%, and so further below measurement in 8. On r²SCAN's bands over a third of the high-spin oxides of Mn, Fe and Co didn't settle, and so got no values. On PBEsol's, the fluoride MnF₂'s gap is 2 to 4 eV too narrow. Quantum ESPRESSO gives the bands and U. TRIQS gives the orbitals and lattice sums, and w2dynamics the Monte Carlo, which TRIQS repeats. Our own scripts run the loop, fit the self-energy, and derive gaps, masses and γ.", "caveats": ["A broad band may give none, though it holds many states. The gap is found from a self-energy that is continued from imaginary frequencies, so gaps that differ by under about 0.4 eV may differ only by noise.", "Hund's coupling, the double counting and the use of a U on anions were chosen here to suit measured gaps, masses and heat capacities, perhaps including this crystal's."]}, "structure": {"cell": {"a": 14.492, "b": 12.793, "c": 9.602, "beta": 99.45}, "sites": [["Rb", "4a", 0, 0.0655, 0], ["Rb", "4a", 0.1175, 0.4188, 0.7573], ["Rb", "4a", 0.2478, 0.0782, 0.6701], ["Ta", "4a", 0.1998, 0.2303, 0.2773], ["Ta", "4a", 0.3851, 0.2928, 0.091], ["As", "4a", 0.4656, 0.1568, 0.8296], ["S", "4a", 0.0317, 0.1672, 0.681], ["S", "4a", 0.0959, 0.3047, 0.074], ["S", "4a", 0.1177, 0.3424, 0.4293], ["S", "4a", 0.1328, 0.0826, 0.3308], ["S", "4a", 0.202, 0.2085, 0.0217], ["S", "4a", 0.2986, 0.4566, 0.0359], ["S", "4a", 0.3052, 0.4057, 0.2415], ["S", "4a", 0.332, 0.2509, 0.473], ["S", "4a", 0.3658, 0.1673, 0.3024], ["S", "4a", 0.3997, 0.3151, 0.8379], ["S", "4a", 0.4012, 0.1032, 0.0196]], "relaxed_in": "r²SCAN+rVV10", "starting_structure": "a measured one from the Crystallography Open Database"}, "values": {"paramagnet's_state_by_DMFT_(insulator_semimetal_bad_metal_damped_metal_or_Fermi_liquid)": "insulator", "paramagnet's_gap_by_DMFT_in_eV": 2.3, "magnetic_ions'_share_of_the_states_at_the_poorer_edge_of_the_gap_by_DMFT_taken_as_0_if_there_is_no_gap_or_a_wide_band_sets_it_in_%": 0, "mass_enhancement_by_DMFT": null, "electronic_heat_capacity_coefficient_γ_by_DMFT_per_formula_unit_in_mJ/(mol_K²)": null, "paramagnet's_largest_lasting_local_moment_along_one_axis_by_DMFT_in_μB": 0.1, "largest_instantaneous_local_moment_along_one_axis_by_DMFT_in_μB": 1.6}, "notes_on_the_results": {"notes": ["DFT+DMFT of the paramagnet at 600 K, by w2dynamics and TRIQS on Quantum ESPRESSO's PBEsol bands without spin. A fixed U, from linear response in other compounds, acts on the p shells: 2 eV on As and 3 eV on S. The d shells have U from linear response and J at 70% of the free atom's: 2.6 and 0.45 eV for Ta1; 2.6 and 0.45 eV for Ta2. Spin–orbit coupling is left out, though in Ta it can decide the state. The double counting is fixed at the bands' own d counts, which holds the shells near those, in place of the density's feedback.", "The paramagnet is an insulator, with a gap of 2.3 eV, where the bands have a gap of 2.3 eV. In their nearest 0.5 eV, the main bodies of states are 1% Ta1 d and 2% Ta2 d on the filled side and 30% Ta1 d and 22% Ta2 d on the empty one.", "Ta1's d shell holds 3.61 electrons with its share of the bonds (3.65 in the bands), and that number fluctuates by ±1.20. Electrons in each orbital: 0.62; 0.63; 0.75; 0.77; 0.84.", "Ta1's moment is 1.60 μB at any instant, as a root mean square along one axis, and 0.00 μB of that lasts rather than being screened. Its d states peak at about −5.6, −2.7, +1.5 and +3.4 eV from the middle of the gap.", "Ta2's d shell holds 3.59 electrons with its share of the bonds (3.62 in the bands), and that number fluctuates by ±1.20. Electrons in each orbital, lowest level first: 0.62; 0.64; 0.70; 0.79; 0.84.", "Ta2's moment is 1.60 μB at any instant, as a root mean square along one axis, and 0.06 μB of that lasts rather than being screened. Its d states peak at about −2.9, +1.7 and +3.4 eV from the middle of the gap. Peaks that lie over 1 eV away are rough, and may merge. A broad band may give none, though it holds many states. The gap is found from a self-energy that is continued from imaginary frequencies, so gaps that differ by under about 0.4 eV may differ only by noise."]}, "run_times": {"this_calculation": ["Quantum ESPRESSO, DFPT@PBEsol linear-response Hubbard U with its ground state (34 atoms, 2 perturbed atoms, coarse k- and q-meshes): 23 min on 16 vCPUs (AMD EPYC)."]}}